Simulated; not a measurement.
{"formula": "AgV2O6", "space_group": "C2/c", "property": "altermagnetism and spin splitting", "method": {"name": "r²SCAN", "program": "dft", "known_error": "Its classing of a given order agreed with a second analysis for all 137 antiferromagnets in our tests, so it is as sure as the calculated order and structure."}, "notes": ["The remaining notes are on the crystal's structure and ground state.", "r²SCAN can choose the wrong magnetic order, or give one to a crystal that really has none."], "caution": "The crystal's structure or ground state is in some doubt; see the notes after the results.", "values": {"is_altermagnet": false, "largest_spin_moment_within_a_sphere_μB": 0.41}, "structure": {"cell": {"a": 10.997, "b": 9.182, "c": 5.803, "beta": 113.76}, "sites": [["Ag", "4e", 0, 0.1055, 0.25], ["V", "8f", 0.212, 0.4111, 0.2328], ["O", "8f", 0.1191, 0.0839, 0.6338], ["O", "8f", 0.1525, 0.4936, 0.9319], ["O", "8f", 0.1607, 0.2426, 0.2067]], "relaxed_in": "r²SCAN", "starting_structure": "a calculated one from the Alexandria database"}, "ground_state": {"method": "r²SCAN", "program": "dft", "energy_above_hull_meV_per_atom": 59, "magnetic_order": "antiferromagnetic"}, "notes_on_the_results": {"notes": ["In the calculated order, spins are opposed in all of the Ag–Ag pairs at 3.49 Å. The real crystal's pattern can be another.", "It isn't an altermagnet, since an inversion takes one spin's atoms to the other's, which makes the two spins' bands the same at every k-point. None of the orders that were searched is one.", "The remaining notes are on the crystal's structure and ground state.", "Another structure of this formula, one built by analogy with a form of CuV₂O₆, in space group P-1, lies 42 meV per atom below the crystal.", "Without a U, the gap in r²SCAN of a compound with moments on an open d shell can be several times too narrow."]}}